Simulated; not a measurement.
{"formula": "Rb5KF6", "space_group": "C2/m", "property": "refractive index and optical absorption", "method": {"name": "r²SCAN by independent particles, moved to HSE06's gap, without excitons, local fields, phonons or spin–orbit coupling", "program": "dft", "known_error": "In our tests on 54 crystals with direct gaps over 1.2 eV, it missed the refractive index measured below the gap by 3% on average, while Abbe numbers were about a quarter too high, and absorption near the edge was often only half the measured."}, "notes": ["The onsets rest on HSE06's gap, which is too narrow in such halides, and leave out excitons, which lower a real edge and so take back part of that error. In our tests on five, that gap lay from 1.5 eV under the measured edge of absorption to 0.3 above it.", "The remaining notes are on the crystal's structure and ground state.", "The gap of a halide in r²SCAN is typically 25 to 35% too narrow, by our tests."], "structure": {"cell": {"a": 6.842, "b": 11.848, "c": 6.838, "beta": 109.49}, "sites": [["Rb", "2a", 0, 0, 0], ["Rb", "4g", 0, 0.3327, 0], ["Rb", "4h", 0, 0.1666, 0.5], ["K", "2d", 0, 0.5, 0.5], ["F", "4i", 0.2583, 0, 0.7448], ["F", "8j", 0.2435, 0.3382, 0.745]], "relaxed_in": "r²SCAN", "starting_structure": "a calculated one from the Alexandria database"}, "values": {"refractive_index_at_long_wavelengths": 1.43, "electronic_permittivity": 2.04, "refractive_index_at_589_nm": 1.43, "birefringence_at_long_wavelengths": 0.0, "birefringence_at_589_nm": 0.0, "abbe_number": 94, "onset_of_direct_absorption_at_1_per_μm_eV": 7.82, "onset_above_band_gap_eV": 0.1, "onset_of_direct_absorption_at_10_per_μm_eV": 8.75, "direct_absorption_at_589_nm_per_μm": 0, "efficiency_of_an_ideal_solar_cell_0.5_μm_thick_by_direct_absorption_percent": 0.0}, "ground_state": {"method": "r²SCAN", "program": "dft", "energy_above_hull_meV_per_atom": 4, "magnetic_order": "none"}, "notes_on_the_results": {"notes": ["Every transition is moved up by 1.28 eV, which makes the least direct gap 7.74 eV, as in HSE06. That is also its band gap, to within 0.02 eV.", "The transition across r²SCAN's least direct gap, at Γ, is forbidden or nearly so: its Kane energy 2|p|²/m is under 0.01 eV. The first transition at that point whose mean Kane energy is 1 eV or more lies 0.07 eV higher.", "Up to 15 eV, the mean ε₂, smoothed by 0.1 eV, has peaks of 1.4 at 11.7 eV and 1.5 at 13.4 eV."]}, "run_times": {"this_property": ["HSE06 single point with band energies (12 atoms, 3×3×3 k-mesh, bands at 7 k-points): 17 s on 16 vCPUs (Intel Xeon).", "r²SCAN single point with independent-particle optics (12 atoms, 4×4×4 k-mesh, 102 bands, k·p interpolation between the k-points): 82 s on 4 vCPUs (Intel Xeon).", "r²SCAN single point with independent-particle optics (12 atoms, 4×4×4 k-mesh, 1 k-point for the optics, 32 empty bands): 24 s on 4 vCPUs (Intel Xeon).", "Together these used 12 vCPU-minutes."]}}